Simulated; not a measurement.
{"formula": "Mg8In2Sn", "space_group": "C2/m", "property": "optical response and colour of a metal", "method": {"name": "r²SCAN", "program": "dft", "known_error": "In our tests on 21 metals, its reflectance near 633 nm missed the measured one by 4 percentage points in the median, but by 19 to 28 in copper, TiN and AuAl₂, and in an earlier test by 38 in VN."}, "notes": ["The spectrum is that of independent particles, without local fields or spin–orbit coupling. The free electrons' damping isn't calculated, but taken as 0.1 eV. The transitions between bands are smeared by 0.1 eV, and their lifetimes, which would smooth peaks and dips, are left out.", "A reflectance is a flat surface's at normal incidence, and the colour is that of its mirror reflection in daylight. They and ε are means over polarisations. The film is free-standing and has that mean ε, and the sunlight is AM1.5G. The sphere is far smaller than the wavelength, and a value for a range is a mean over photon energy.", "The lowest plasmon is taken as the first energy at which ε₁ rises through zero with an ε₂ under 2, or under 5 if that zero is sharp. The strongest peak of energy loss can lie far higher. Over 8 eV ε₁ often grazes zero, so the plasmon can be many eV wide, and another zero could have counted. Its energy hasn't been tested against measurement."], "structure": {"cell": {"a": 16.164, "b": 4.486, "c": 7.139, "beta": 106.81}, "sites": [["Mg", "4i", 0.0926, 0, 0.4563], ["Mg", "4i", 0.1809, 0, 0.9143], ["Mg", "4i", 0.3597, 0, 0.8094], ["Mg", "4i", 0.4552, 0, 0.2711], ["In", "4i", 0.2774, 0, 0.354], ["Sn", "2a", 0, 0, 0]], "relaxed_in": "r²SCAN", "starting_structure": "a calculated one from the Alexandria database"}, "values": {"unscreened_plasma_energy_of_free_electrons_eV": 6.57, "least_unscreened_plasma_energy_over_polarisations_eV": 6.46, "polarisation_of_plasmon_and_onset": "none, as they are those of the mean ε", "lowest_plasmon_eV": 11.66, "interband_onset_eV": null, "reflectance_percent": {"450 nm": 84, "550 nm": 83, "633 nm": 83, "650 nm": 83}, "permittivity_at_633_nm": {"ε1": -31, "ε2": 22}, "interband_ε2": {"0.5 eV": 131, "0.75 eV": 80, "1 eV": 57, "1.25 eV": 43, "1.5 eV": 33, "2 eV": 20, "3 eV": 6.2, "5 eV": 1.2}, "plasmonic_quality_−ε1/ε2_at_633_nm": 1.4, "colour_CIELAB": {"L*": 93, "a*": 0, "b*": 0, "C*": 0}, "sunlight_absorbed_by_an_opaque_piece_percent": 17, "daylight_through_a_10_nm_film_percent": 16, "width_of_hyperbolic_range_eV": 0.0, "absorption_of_a_small_sphere_in_water_um2_per_um3": {"400 to 700 nm": 6.5, "700 to 1350 nm": 2.0}, "mean_interband_ε2_from_800_to_2500_nm": 63}, "ground_state": {"method": "r²SCAN", "program": "dft", "energy_above_hull_meV_per_atom": 58, "magnetic_order": "none"}, "notes_on_the_results": {"notes": ["The free electrons' plasma energy is 6.57 eV (6.7 at 31° from c, 6.5 at 48° from a and 6.5 along b). With the transitions between bands, the lowest plasmon lies at 11.66 eV, where the mean ε₁ rises through zero and ε₂, with the free electrons' part, is 0.09.", "The mean ε₂ of the transitions between bands is already over 1 at 0.3 eV, the lowest energy that is looked at, so no onset is given. A clear window, in which it stays under 1 just above the plasmon, is looked for only where the plasmon lies under 5 eV.", "At 633 nm, depending on the polarisation, the reflectance runs from 81 to 86%, a contrast of 5 points.", "The absorption of a small sphere of it in water has no strong, clear peak between 0.5 and 5 eV, but rises to 145 μm² per μm³ by 5 eV. The sphere's plasmon needs ε₁ near −3.5 and a small ε₂."]}, "run_times": {"this_property": ["r²SCAN single point with independent-particle optics (11 atoms, 240 k-points, 120-point k-mesh for the optics, 134 bands, k·p interpolation between the k-points): 50 s on 16 vCPUs (AMD EPYC)."]}}